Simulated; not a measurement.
{"formula": "TlAlS2", "space_group": "C2/c", "property": "orbital make-up of the electronic states", "method": {"name": "r²SCAN+rVV10, with Löwdin's projections of the states", "program": "our DFT code", "known_error": "In our tests on 61 crystals, our DFT code and VASP agreed within 0.05 eV on a centre and 1 point on a share nine times in ten, but another choice of orbitals often changes a share by 10 to 60% of itself, and typically moves a centre by 0.1 eV, or by 0.3 for an early metal's d and 0.7 for a metal's p."}, "notes": ["Our DFT code projects the states on free atoms' orbitals, made orthogonal by Löwdin's method, and our own script averages over energy, so counts and shares are approximate.", "A shell's centre is the mean energy of the middle 80% of its filled states, over all its element's atoms, and its marks are the means around their 10% and 90% points. Its count includes its share of the bonds, so a formally empty shell has one too.", "Energies are from the valence-band top, and states are counted down to −17 eV. A shell may have gaps between its marks, so its centre is a mean and needn't be a level. Weight in a distant band can pull a mark far out, and the centre too.", "The shares of the highest filled and the lowest empty state are means over any states that are degenerate with them. Those within 0.3 eV can differ, since a flatter band nearby can outweigh that state.", "The rest of the states lies in shells that aren't named, such as most elements' outer s, or in no orbital, as between the atoms.", "These states are calculated without spin–orbit coupling, which would split Tl 6p.", "The remaining notes are on the crystal's structure and ground state.", "The gap in r²SCAN+rVV10 is typically 20 to 30% too narrow, by our tests.", "With spin–orbit coupling a gap in r²SCAN+rVV10 is usually too narrow, so it needn't be nearer the real one than the gap without."], "caution": "The crystal's structure or ground state is in some doubt; see the notes after the results.", "values": {"filled_shells": {"Tl 6s": {"electrons_per_atom": 1.9, "centre_eV": -4.0, "lower_mark_eV": -5.8, "upper_mark_eV": -0.9}, "Tl 6p": {"electrons_per_atom": 0.8, "centre_eV": null, "lower_mark_eV": null, "upper_mark_eV": -1.2}, "Al 3p": {"electrons_per_atom": 1.6, "centre_eV": null, "lower_mark_eV": null, "upper_mark_eV": -2.0}, "S 3p": {"electrons_per_atom": 4.7, "centre_eV": -2.3, "lower_mark_eV": -5.1, "upper_mark_eV": -0.8}}, "shares_within_0.3_eV_of_the_valence_band_top_percent": {"S 3p": 71, "Tl 6s": 23, "Tl 6p": 2, "Al 3p": 1, "the rest": 3}, "shares_within_0.3_eV_of_the_conduction_band_bottom_percent": {"Tl 6p": 60, "Al 3p": 14, "S 3p": 6, "Tl 6s": 1, "the rest": 19}, "shares_of_the_highest_filled_state_percent": {"S 3p": 73, "Tl 6s": 23, "Tl 6p": 1, "the rest": 2}, "shares_of_the_lowest_empty_state_percent": {"Tl 6p": 60, "Al 3p": 16, "S 3p": 4, "Tl 6s": 1, "the rest": 20}}, "structure": {"cell": {"a": 10.259, "b": 10.257, "c": 15.133, "beta": 99.88}, "sites": [["Tl", "8f", 0.0361, 0.1881, 0.3886], ["Tl", "8f", 0.2155, 0.439, 0.1131], ["Al", "8f", 0.102, 0.1886, 0.6632], ["Al", "8f", 0.1453, 0.4357, 0.8378], ["S", "4e", 0, 0.4344, 0.25], ["S", "4e", 0, 0.9419, 0.25], ["S", "8f", 0.0437, 0.3124, 0.9287], ["S", "8f", 0.2062, 0.0631, 0.5748], ["S", "8f", 0.246, 0.1884, 0.2488]], "relaxed_in": "r²SCAN+rVV10", "starting_structure": "a calculated one from the Materials Project"}, "ground_state": {"method": "r²SCAN+rVV10", "program": "our DFT code", "energy_above_hull_meV_per_atom": 0, "magnetic_order": "none"}, "notes_on_the_results": {"notes": ["Part of Tl 6p lies far down, among the s bands, which pull its lower mark down to −12.6 eV, and can pull its centre too, which comes out at −4.07 eV, so neither is given as a value.", "Part of Al 3p lies far down, among the s bands, which pull its lower mark down to −12.6 eV, and can pull its centre too, which comes out at −6.39 eV, so neither is given as a value.", "The remaining notes are on the crystal's structure and ground state.", "Learned potentials relaxed some other structures of this formula and put them higher, and DFT didn't calculate them, so one may still be lower."]}, "run_times": {"this_property": ["Our DFT code, r²SCAN+rVV10 single point with density of states (32 atoms, 48 k-points, 256-point k-mesh for the density of states): 81 s on 16 vCPUs (AMD EPYC)."]}}